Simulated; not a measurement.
{"formula": "AuF5", "space_group": "C2/c", "property": "relaxed structure and formation energy", "method": {"name": "r²SCAN+rVV10", "program": "our DFT code", "known_error": "On crystals of molecules or chains in our tests, it missed measured formation enthalpies by 0.07 eV per atom and volumes by 3% on average; but in 131 F-rich crystals, r²SCAN+rVV10, mostly without a U, made every volume smaller than the measured one, by 6% on average. Its competing phases and elements may have used any of our builds. Put on one zero, their energies agreed within 0.13 meV per atom in nine of ten, but about one magnetic run in fifty ended in another state."}, "notes": ["A learned potential took the relaxation's first steps, and DFT finished it. No distortion of lower symmetry was looked for, except any that an order of spins or orbitals brings, so the crystal may be unstable against one.", "The values with spin–orbit coupling rest on a further run, with no atom moved and the spins started along c. All the others leave it out. In our tests on six compounds, our DFT code and VASP differed by 0.01 eV per atom on average in the coupling's effect on the formation energy.", "The hull is built from a list of measured and predicted phases of these elements, in the same method. Most of those were relaxed by a learned potential and then loosely by DFT, which in a few left the potential's cell as it was.", "In our tests the cohesive energies of 22 transition metals missed by 0.4 eV per atom on average, and a compound carries its elements' errors in proportion.", "The states at the Fermi level are averaged over about 0.1 eV.", "A label such as F1 counts that element's sites, in the structure's order.", "The formation energy is relative to fcc Au and F₂ molecules.", "Without a U, r²SCAN+rVV10 can turn an insulating oxide or halide with moments into a metal.", "r²SCAN+rVV10 can give a metal moments that are too large, or that the real one lacks, and can choose the wrong order."], "caution": "Some of these results are doubtful; see the notes after them.", "structure": {"cell": {"a": 7.386, "b": 6.37, "c": 7.999, "beta": 119.98}, "sites": [["Au", "4a", 0, 0, 0], ["F", "4e", 0, 0.0533, 0.25], ["F", "8f", 0.0613, 0.2855, -0.0153], ["F", "8f", 0.2117, 0.4342, 0.3592]], "relaxed_in": "r²SCAN+rVV10", "before_relaxation": {"source": "a calculated one from the Alexandria database", "space_group": "C2/c", "cell": {"a": 7.754, "b": 6.711, "c": 8.351, "beta": 117.03}, "sites": [["Au", "4a", 0, 0, 0], ["F", "4e", 0, 0.0314, 0.25], ["F", "8f", 0.0669, 0.2779, 0.0033], ["F", "8f", 0.2286, 0.431, 0.3791]]}}, "values": {"formation_energy_eV_per_atom": -0.882, "energy_above_hull_meV_per_atom": 85, "cohesive_energy_eV_per_atom": 2.26, "band_gap_eV": 0.0, "states_at_fermi_level_per_eV_per_atom": 0.47, "unenhanced_sommerfeld_coefficient_mJ_per_K2_per_mol_of_atoms": 1.1, "density_g_per_cm3": 5.95, "volume_Å3_per_atom": 13.58, "magnetic_order": "ferromagnetic", "kind_of_order_is_decided_in_this_method": false, "net_moment_μB_per_formula_unit": 0.5, "formation_energy_with_spin_orbit_eV_per_atom": -0.928, "band_gap_with_spin_orbit_eV": 0.0, "states_at_fermi_level_with_spin_orbit_per_eV_per_atom": 0.59, "dimensions_of_bonding": 1, "is_polar": false, "nearest_neighbours_Å": {"Au–F": 1.89}, "neighbours": {"Au": "6 F (4 at 1.89 and 2 at 2.03 Å) [AuF₆ octahedron]", "F1": "2 Au at 2.03 Å (161° apart)", "F2": "1 Au at 1.89 Å", "F3": "1 Au at 1.89 Å"}, "shortest_distances_of_other_pairs_Å": {"Au–Au": 4.0}, "lowest_mixture_of_other_formulas": [{"formula": "AuF6", "space_group": "R-3", "share_of_atoms": 0.778, "formation_energy_eV_per_atom": -0.853, "structure_is_from": "Alexandria"}, {"formula": "AuF3", "space_group": "P6_122", "share_of_atoms": 0.222, "formation_energy_eV_per_atom": -1.153, "structure_is_from": "the Materials Project"}], "energy_above_that_mixture_meV_per_atom": 38}, "measured": ["Measured on AuF5 (Pnma): volume 14.22 Å³/atom (diffraction)."], "notes_on_the_results": {"notes": ["Through its 6 F, Au shares corners with 2 Au (Au–F–Au 161°).", "The strongest bonds, judged by their lengths, form chains, and the shortest contact between those is F–F at 2.56 Å.", "The crystal lies 85 meV per atom above another structure of this formula, one built by analogy with a form of PtF₅, in space group P2_1/c. That structure has a formation energy of −0.967 eV per atom and 12.8 Å³ per atom, and is listed with 48 atoms in its primitive cell. On its own mesh of k-points, that structure's gap is 1.2 eV in r²SCAN+rVV10.", "Another structure of this formula, a measured one (COD 1510145) in space group Pnma, lies 74 meV per atom below the crystal.", "The magnetic order is undecided, since the lowest states are too close to rank with confidence."]}, "run_times": {"relaxation_and_ground_state": ["The learned potential PET-MAD, first guess at the structure, which DFT may not use (12 atoms): 10 s on 4 vCPUs (AMD EPYC).", "Our DFT code, r²SCAN+rVV10 single point, 2 runs (12 atoms): 7 s (180 k-points, light settings) and 10 s (63 k-points, spin-polarised) on 4 vCPUs (AMD EPYC).", "Our DFT code, r²SCAN+rVV10 single point, 11 runs (spin-polarised, light settings): from 6 s (12 atoms, 180 k-points) to 24 s (24 atoms, 96 k-points) on 16 vCPUs (AMD EPYC), summing to 2.0 min.", "Our DFT code, r²SCAN+rVV10 relaxation, 6 runs: from 13 s (12 atoms, 240 k-points, spin-polarised, 8 steps) to 99 s (24 atoms, 300 k-points, spin-polarised, 8 steps) on 16 vCPUs (AMD EPYC), summing to 5.2 min.", "Our DFT code, r²SCAN+rVV10 single point with band energies (12 atoms, 600 k-points, bands at 398 k-points, spin-polarised): 28 s on 16 vCPUs (AMD EPYC).", "Our DFT code, r²SCAN+rVV10 single point with density of states (12 atoms, 147 k-points, 1,176-point k-mesh for the density of states, spin-polarised): 15 s on 16 vCPUs (AMD EPYC).", "Our DFT code, r²SCAN+rVV10+SOC single point with density of states (12 atoms, 147 k-points, 1,176-point k-mesh for the density of states): 66 s on 16 vCPUs (AMD EPYC).", "Together these used 2.4 vCPU-hours."]}}